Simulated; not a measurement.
{"formula": "La3RuIn", "space_group": "P2_1/m", "property": "Mössbauer parameters", "of": {"nucleus": "99Ru"}, "method": {"name": "r²SCAN", "program": "dft", "known_error": "In our tests its isomer shifts missed 11 measured ones by 0.06 mm/s on average, of a range of 1.9."}, "notes": ["The parameters are for atoms at rest. Velocities are for the γ ray of 89.4 keV. The coupling is eQVzz, for the excited level's tabulated quadrupole moment Q of +231 mb (Stone, IAEA, INDC(NDS)-0833, 2021).", "The isomer shift is against Ru metal, from the density at the nucleus by a straight line that is fitted to the measured shifts of 11 sites. Four of those are complex ions, which we calculated in salts of our own choice. We haven't compared this nucleus's calculated couplings with measured ones.", "Spin–orbit coupling is left out, which can move the gradients at and beside In. In our tests it moved some heavy elements' by next to nothing, and Bi's in Bi₂Se₃ by over half."], "caution": "The crystal's structure or ground state is in some doubt; see the notes after the results.", "structure": {"cell": {"a": 6.17, "b": 7.341, "c": 7.143, "beta": 110.37}, "sites": [["La", "2e", 0.1631, 0.25, 0.1579], ["La", "4f", 0.2982, 0.0085, 0.714], ["Ru", "2e", 0.6432, 0.25, 0.043], ["In", "2e", 0.783, 0.25, 0.6999]], "relaxed_in": "r²SCAN", "starting_structure": "a calculated one from the Alexandria database"}, "values": {"sites": {"Ru": {"isomer_shift_mm_per_s": -0.04, "quadrupole_coupling_mm_per_s": -1.18, "Vzz_1e21_V_per_m2": -15.2, "asymmetry": 0.17, "Vzz_axis": "at 74° to its shortest bond (to La)"}}}, "ground_state": {"method": "r²SCAN", "program": "dft", "energy_above_hull_meV_per_atom": 50, "magnetic_order": "none"}, "notes_on_the_results": {"notes": ["By Löwdin's projections, Ru's d orbitals hold 7.51 electrons, and dxy + dx²−y² − (dxz + dyz)/2 − dz² is −0.01, with z along the axis of Vzz. These counts move charge from anions to cations, so they compare only between sites with like neighbours, and to about 0.03 electron. A positive imbalance makes Vzz more positive, but uneven p orbitals, which aren't counted, often outweigh it.", "The remaining notes are on the crystal's structure and ground state.", "The crystal lies 50 meV per atom above another structure of this formula, one from OQMD in space group P6_3/mmc."]}, "run_times": {"this_property": ["r²SCAN single point with electric field gradients, 2 runs (10 atoms): 21 s (648 k-points) and 58 s (1,320 k-points) on 16 vCPUs (Intel Xeon).", "r²SCAN single point (10 atoms, 280 k-points): 20 s on 16 vCPUs (Intel Xeon).", "Together these used 26 vCPU-minutes."]}}